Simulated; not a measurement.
{"formula": "Na3TiCl7", "space_group": "Cm", "property": "effective masses", "method": {"name": "r²SCAN+rVV10 without spin–orbit coupling or phonons, as the bare bands' conductivity masses, averaged over each edge's carriers at 300 K", "program": "The DFT code and BoltzTraP2 26.3.1"}, "notes": ["A carrier's mass is the harmonic mean over directions.", "The distance to the next band is the least at one k-point, among the states within 0.1 eV of the edge.", "A density-of-states mass gives the effective density of states at 300 K, and can lie under the conductivity mass where a band isn't parabolic.", "Values are capped at 50 mₑ. A heavier mass is only rough, and the interpolation's noise can make it far too light.", "The remaining notes are on the crystal's structure and ground state.", "The gap of a halide in r²SCAN+rVV10 is typically 25 to 35% too narrow, by our tests."], "caution": "Some of these results are doubtful; see the notes after them.", "structure": {"cell": {"a": 9.015, "b": 9.427, "c": 6.412, "beta": 106.78}, "sites": [["Na", "2a", 0, 0, 0], ["Na", "4b", -0.0196, 0.2733, 0.5276], ["Ti", "2a", 0.4891, 0, 0.0336], ["Cl", "2a", -0.0138, 0, 0.5722], ["Cl", "2a", 0.329, 0, 0.2739], ["Cl", "2a", 0.6429, 0, 0.7936], ["Cl", "4b", 0.1465, 0.3225, 0.2425], ["Cl", "4b", 0.3312, 0.1785, 0.8339]], "relaxed_in": "r²SCAN+rVV10", "starting_structure": "a calculated one from the Alexandria database"}, "values": {"electron_mass_mₑ": 7.9, "electron_masses_by_direction_mₑ": {"at 17° from [10−1]": 6.9, "along b": 7.4, "at 3° from [101]": 9.8}, "electron_density_of_states_mass_mₑ": 7.0, "effective_density_of_conduction_states_at_300_K_per_cm3": 4.7e+20, "conduction_bottom_at": "Γ", "distance_to_the_next_conduction_band_eV": 0.01, "hole_mass_mₑ": 2.1, "hole_masses_by_direction_mₑ": {"along [101]": 0.71, "at 20° from [10−1]": "over 50", "along b": "over 50"}, "hole_density_of_states_mass_mₑ": 6.7, "effective_density_of_valence_states_at_300_K_per_cm3": 4.4e+20, "valence_top_at": "Γ", "distance_to_the_next_valence_band_eV": 0.52}, "ground_state": {"method": "r²SCAN+rVV10", "program": "dft", "energy_above_hull_meV_per_atom": 72, "magnetic_order": "none"}, "notes_on_the_results": {"notes": ["Holes, whose edge lies at Γ: 0.71 mₑ along [101], 55 at 20° from [10−1] and 85 along b, with a harmonic mean of 2.08. Their density-of-states mass, with all bands and valleys, is 6.74 mₑ. At the edge's own wavevector, the next band lies 0.74 eV lower. Among the states within 0.1 eV of the edge, that vertical distance falls to about 0.52 eV.", "The remaining notes are on the crystal's structure and ground state.", "The crystal's relaxation moved far from the starting structure."], "on_the_method": {"known_error": "We have no test on bands as narrow as its electrons', whose masses depend strongly on the functional, and whose real carriers often hop as small polarons, while in our tests the holes' masses of nine semiconductors were 13% off HSE06's."}}, "run_times": {"this_property": ["r²SCAN+rVV10 single point with band energies, 5 runs (11 atoms, 40 k-points): from 11 s (bands at 72 k-points) to 27 s (bands at 320 k-points) on 16 vCPUs (Intel Xeon), summing to 81 s.", "BoltzTraP2, band interpolation and Boltzmann transport (11 atoms, 5 bands, 594 irreducible k-points): 9 s on 4 vCPUs (AMD EPYC).", "Together these used 22 vCPU-minutes."]}}